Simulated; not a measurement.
{"formula": "NiPd5Au2", "space_group": "Pbam", "property": "magnetic ground state among collinear orders", "method": {"name": "r²SCAN", "program": "dft", "known_error": "On metals of V to Ni other than oxides and halides in our tests, it told rightly whether a magnet has a net moment or is an antiferromagnet in 82 of 96, made strong magnets' net moments 14% too large on average, and gave moments to 13 of 22 that have no magnetic order. Its competing phases and elements may have used any of our builds. Put on one zero, their energies agreed within 0.13 meV per atom in nine of ten, but about one magnetic run in fifty ended in another state."}, "notes": ["The moments are spins alone, and a site's is that within a sphere whose radius is about 0.4 of its atom's shortest bond.", "A label such as Pd1 counts that element's sites, in the structure's order.", "The values with spin–orbit coupling rest on a further run, with no atom moved and the spins started along c. All the others leave it out.", "Moments that are too large can reverse the polarisation's sign, as they do in iron.", "In our tests r²SCAN made most magnetic metals' net moments too large, a few by over half. A weak moment can be several times too large, and even a large one may not be real."], "caution": "Some of these results are doubtful; see the notes after them.", "structure": {"cell": {"a": 5.579, "b": 11.082, "c": 3.928}, "sites": [["Ni", "2a", 0, 0, 0], ["Pd", "2c", 0, 0.5, 0], ["Pd", "4g", -0.0006, 0.2449, 0], ["Pd", "4h", 0.2557, 0.6215, 0.5], ["Au", "4h", 0.2506, 0.8756, 0.5]], "relaxed_in": "r²SCAN", "starting_structure": "a calculated one from the Alexandria database"}, "values": {"magnetic_order": "ferromagnetic", "kind_of_order_is_decided_in_this_method": true, "net_moment_μB_per_formula_unit": 1.95, "magnetisation_T": 0.19, "site_moments_μB": {"Ni": 1.25, "Pd1": 0.15, "Pd2": 0.14, "Pd3": 0.16}, "spin_polarisation_at_fermi_level_percent": -14, "with_spin_orbit": {"sizes_of_spin_moments_μB": {"Ni": 1.23, "Pd": 0.13}, "net_spin_moment_μB_per_formula_unit": 1.82}, "without_it_on_the_same_k_points": {"sizes_of_spin_moments_μB": {"Ni": 1.24, "Pd": 0.14}, "net_spin_moment_μB_per_formula_unit": 1.83}, "list_of_orders": [{"order": "parallel spins", "energy_meV_per_magnetic_atom": 0}, {"order": "spins opposed in none of the Ni–Ni pairs at 3.93 Å, half at 5.57 Å and 1/4 at 6.20 Å", "energy_meV_per_magnetic_atom": 13.1}, {"order": "spins opposed in none of the Ni–Ni pairs at 3.93 Å, none at 5.57 Å and half at 6.20 Å", "energy_meV_per_magnetic_atom": 15.6}, {"order": "spins opposed in none of the Ni–Ni pairs at 3.93 Å, all at 5.57 Å and half at 6.20 Å", "energy_meV_per_magnetic_atom": 23}, {"order": "spins opposed in all of the Ni–Ni pairs at 3.93 Å, all at 5.57 Å and half at 6.20 Å", "energy_meV_per_magnetic_atom": 47}]}, "ground_state": {"method": "r²SCAN", "program": "dft", "energy_above_hull_meV_per_atom": 24}, "notes_on_the_results": {"notes": ["By their coarse meshes of k-points, the list's energies can be several meV off.", "The polarisation is averaged over about 0.1 eV, and is negative since it favours the minority spin.", "This is the lowest state found from ten collinear starts. The list's distances and energies, per Ni, are from rougher runs with fewer k-points, on the structure relaxed from parallel spins. With the two compared states relaxed and with the full k-points, the best other state of short period (spins opposed in none of the pairs at 3.93 Å, none at 5.57 Å and all at 6.20 Å) lies 23 meV per Ni higher. An order that turns over less often, as with two layers up and two down, or unevenly, as with one spin in four, lies closer to parallel spins, at +12.4 meV per Ni with the full k-points, but isn't counted as the best other state. At least one more order whose period is longer than the shortest in its direction lies closer too, and isn't counted either. The list leaves out further states, from +24 up."]}}